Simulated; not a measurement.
{"formula": "Cs2Ag3Br5", "space_group": "C2/m", "property": "relaxed structure and formation energy", "method": {"name": "r²SCAN+rVV10", "program": "dft"}, "notes": ["A learned potential took the relaxation's first steps, and DFT finished it. No distortion of lower symmetry was looked for, except any that an order of spins or orbitals brings, so the crystal may be unstable against one.", "The hull is built from a list of measured and predicted phases of these elements, in the same method. Most of those were relaxed by a learned potential and then loosely by DFT, which in a few left the potential's cell as it was.", "In our tests the cohesive energies of 22 transition metals missed by 0.4 eV per atom on average, and a compound carries its elements' errors in proportion.", "A label such as Ag1 counts that element's sites, in the structure's order.", "The formation energy is relative to bcc Cs, fcc Ag and solid Br₂.", "r²SCAN+rVV10 puts Cu's and Ag's filled d levels too high, so such a compound's gap is typically 1 to 2 eV too narrow, and can close."], "values": {"formation_energy_eV_per_atom": -1.082, "energy_above_hull_meV_per_atom": 8, "cohesive_energy_eV_per_atom": 2.93, "band_gap_eV": 2.33, "gap_is_direct": false, "least_direct_gap_eV": 2.5, "density_g_per_cm3": 5.2, "volume_Å3_per_atom": 31.61, "magnetic_order": "none", "dimensions_of_bonding": 3, "is_polar": false, "nearest_neighbours_Å": {"Ag–Br": 2.68, "Cs–Br": 3.53}, "neighbours": {"Cs": "8 Br at 3.53 to 3.69 Å", "Ag1": "6 Br (4 at 2.94 and 2 at 3.19 Å) and 4 Ag at 3.20 Å [AgBr₆ octahedron, angles 81 to 99°]", "Ag2": "5 Br (3 at 2.68, 1 at 2.79 and 1 at 3.33 Å) and 2 Ag at 3.20 Å [AgBr₅ trigonal bipyramid]", "Br1": "2 Ag at 2.79 Å (180° apart) and 4 Cs at 3.53 Å", "Br2": "3 Ag (2 at 2.68 and 1 at 3.19 Å, the nearest two 111° apart) and 3 Cs (2 at 3.60 and 1 at 3.69 Å)", "Br3": "4 Ag (1 at 2.68, 2 at 2.94 and 1 at 3.33 Å) and 3 Cs (1 at 3.67 and 2 at 3.68 Å)"}, "lowest_mixture_of_other_formulas": [{"formula": "CsAgBr2", "space_group": "Cmcm", "share_of_atoms": 0.8, "formation_energy_eV_per_atom": -1.254, "structure_is_from": "the Materials Project"}, {"formula": "AgBr", "space_group": "Fm-3m", "share_of_atoms": 0.2, "formation_energy_eV_per_atom": -0.436, "structure_is_from": "the Materials Project"}], "energy_above_that_mixture_meV_per_atom": 8}, "structure": {"cell": {"a": 15.896, "b": 4.424, "c": 9.714, "beta": 112.29}, "sites": [["Cs", "4i", 0.1739, 0, 0.7128], ["Ag", "2a", 0, 0, 0], ["Ag", "4i", 0.4463, 0, 0.7424], ["Br", "2d", 0, 0.5, 0.5], ["Br", "4i", 0.1569, 0, 0.3237], ["Br", "4i", 0.3886, 0, 0.0382]], "relaxed_in": "r²SCAN+rVV10", "before_relaxation": {"source": "a calculated one, made by putting other elements into a structure from the Materials Project or the Crystallography Open Database and relaxing it with the learned potential PET-OMat", "space_group": "C2/m", "cell": {"a": 16.115, "b": 4.569, "c": 10.33, "beta": 113.94}, "sites": [["Cs", "4i", 0.1759, 0, 0.7169], ["Ag", "2a", 0, 0, 0], ["Ag", "4i", 0.4445, 0, 0.7225], ["Br", "2d", 0, 0.5, 0.5], ["Br", "4i", 0.1522, 0, 0.3125], ["Br", "4i", 0.3953, 0, 0.0476]]}}, "notes_on_the_results": {"notes": ["Through its 6 Br, Ag1 shares faces with 4 Ag, and edges with 2 Ag. Through its 5 Br, Ag2 shares faces with 2 Ag, an edge with 1 Ag, and corners with 3 Ag (Ag–Br–Ag 111 to 180°). That count leaves out Cs.", "Another structure of this formula, one from Alexandria in space group Ibam, lies 25 meV per atom above the crystal.", "No moments survive from a start with parallel spins.", "The band gap is indirect, from a point near k = (0.97, 0.42, −0.5) to Γ. The least direct gap lies at Γ. Here k is in the reciprocal axes of the conventional cell."], "on_the_method": {"known_error": "On compounds with a large volume per atom in our tests, it missed measured formation enthalpies by 0.06 eV per atom and volumes by 1.7% on average. Its competing phases and elements may have used any of our builds. Put on one zero, their energies agreed within 0.13 meV per atom in nine of ten, but about one magnetic run in fifty ended in another state."}}, "run_times": {"relaxation_and_ground_state": ["The learned potential PET-MAD, first guess at the structure, which DFT may not use (10 atoms): 12 s on 4 vCPUs (AMD EPYC).", "r²SCAN+rVV10 single point (10 atoms, 36 k-points, spin-polarised): 13 s on 4 vCPUs (Intel Xeon).", "r²SCAN+rVV10 single point (10 atoms, 120 k-points): 5 s on 16 vCPUs (AMD EPYC).", "r²SCAN+rVV10 relaxation (10 atoms, 36 k-points, 5 steps): 11 s on 16 vCPUs (Intel Xeon).", "r²SCAN+rVV10 single point with band energies (10 atoms, 36 k-points, bands at 86 k-points): 11 s on 16 vCPUs (Intel Xeon).", "r²SCAN+rVV10 single point with band energies, 2 runs (10 atoms, 36 k-points): 13 s (bands at 15 k-points) and 19 s (bands at 35 k-points) on 4 vCPUs (Intel Xeon).", "Together these used 11 vCPU-minutes."]}}